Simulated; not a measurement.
{"material": "amorphous Fe₈₂Si₈P₅Zr₅", "nominal_atomic_percent": {"Fe": 82.0, "P": 5.0, "Si": 8.0, "Zr": 5.0}, "how_its_cells_were_made": "The learned potential PET-OMat-S 1.0 cooled 4 melts of about 100 atoms (starting temperature 1600 to 1800 K) at 17 to 20 K/ps, with its pressure corrected to DFT's, to 45% of their starting temperature, and then to 300 K in a few ps. VASP, in r²SCAN at one k-point, with collinear spin from a ferromagnetic start, then relaxed each glass's atoms and volume at 0 K. So fast a quench leaves more disorder than a real glass has, and the composition may really crystallise or unmix.", "cell": "Number 1 of 4. One cell's values scatter about the glass's.", "atoms_in_the_cell": {"Fe": 80, "P": 4, "Si": 8, "Zr": 5}, "structure": {"method": "A learned potential's quench, relaxed in r²SCAN by VASP.", "cubic_cell_side_angstrom": 10.654, "positions_angstrom": {"Fe": [[2.71, 6.69, 6.86], [9.98, 4.29, 4.12], [5.75, 4.46, 1.29], [2.35, 2.77, 6.46], [1.55, 6.35, 1.12], [5.17, 6.26, 5.96], [6.46, 8.09, 6.93], [3.91, 6.26, 2.03], [10.12, 0.04, 4.51], [7.11, 8.95, 1.83], [8.15, 3.47, 5.77], [8.0, 10.19, 8.07], [8.62, 3.64, 0.89], [1.5, 9.14, 7.95], [1.26, 10.36, 2.81], [2.01, 3.49, 4.1], [5.17, 3.57, 6.25], [7.65, 4.22, 3.03], [5.33, 0.26, 3.02], [0.47, 1.93, 3.01], [4.81, 8.54, 2.41], [1.07, 5.04, 5.82], [7.59, 10.54, 3.79], [6.43, 3.06, 10.04], [2.94, 1.66, 2.76], [8.89, 2.08, 3.56], [6.62, 2.2, 4.41], [10.21, 6.75, 4.8], [1.65, 5.92, 3.5], [3.8, 7.25, 4.36], [10.17, 5.29, 0.01], [0.52, 4.48, 8.17], [8.57, 9.96, 10.53], [5.54, 9.08, 8.94], [9.43, 9.98, 2.2], [9.73, 2.2, 7.7], [5.15, 6.75, 8.49], [3.16, 0.31, 6.57], [7.77, 6.49, 5.1], [3.0, 4.58, 8.04], [7.01, 2.31, 7.61], [4.59, 1.56, 0.74], [9.3, 6.23, 8.8], [5.81, 7.23, 0.49], [3.11, 3.94, 1.64], [1.83, 1.74, 0.53], [0.37, 7.02, 7.15], [8.54, 7.99, 3.4], [4.08, 8.67, 6.59], [7.13, 5.46, 7.3], [10.05, 9.56, 6.83], [1.32, 6.7, 9.37], [10.49, 2.92, 10.05], [10.02, 1.24, 0.95], [6.97, 5.46, 9.87], [3.6, 9.92, 4.24], [10.65, 2.53, 5.51], [4.46, 4.52, 3.72], [0.59, 3.95, 1.8], [8.44, 1.62, 9.65], [3.26, 10.31, 1.49], [8.73, 7.55, 7.01], [8.51, 0.99, 5.98], [2.47, 8.24, 2.58], [6.11, 6.45, 3.16], [3.89, 5.62, 10.28], [4.14, 1.87, 4.89], [3.82, 3.12, 9.96], [9.97, 8.53, 8.99], [5.97, 8.56, 4.51], [8.57, 3.99, 8.79], [10.64, 0.42, 9.21], [0.83, 0.69, 6.88], [9.36, 7.61, 0.61], [3.55, 8.09, 0.27], [7.52, 7.81, 9.28], [6.11, 0.77, 9.41], [4.39, 2.09, 7.86], [1.77, 2.28, 8.69], [9.75, 5.89, 2.46]], "P": [[3.28, 4.86, 5.59], [3.27, 7.99, 8.71], [6.47, 4.68, 4.87], [5.07, 2.6, 2.67]], "Si": [[9.47, 5.18, 6.57], [8.09, 9.21, 5.57], [1.8, 1.01, 4.76], [5.39, 9.91, 0.51], [0.19, 7.98, 2.71], [5.32, 4.34, 8.47], [7.69, 6.03, 1.39], [1.77, 4.33, 10.27]], "Zr": [[7.24, 1.38, 1.48], [3.33, 0.06, 9.33], [5.8, 0.16, 6.25], [1.47, 8.69, 5.2], [0.92, 9.28, 0.36]]}}, "density": {"method": "The volume that VASP's r²SCAN gave after the learned potential's quench.", "known_error": "Against 31 measured amorphous metals it was 3% high on average, and its root-mean-square error in a change was 9%.", "g_per_cm3": 7.24}}